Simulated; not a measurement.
{"material": "Hf₂Pd on H-terminated diamond(001)", "family": "contacts to diamond", "design": {"semiconductor": "diamond", "face": "(001)", "contact": "Hf2Pd", "termination": "H"}, "name": "Hf₂Pd on H-terminated diamond(001)", "semiconductor": "diamond", "semiconductor_face": "(001)", "contact": "Hf2Pd", "contact_structure": "relaxed from COD 1522586", "contact_space_group": "I4/mmm", "spin": "none, so any magnetic order is left out", "terminating_element": "H", "segregated_element": null, "method": "Periodic cells of alternating semiconductor and contact, each with two interfaces and its own orientation of the contact, which takes the strain. The learned potential PET-MAD chose each cell's endings and arrangement. Our DFT code then relaxed all but the semiconductor's middle in r²SCAN (PAW, 480 eV). A barrier joins r²SCAN's Fermi level to the bulk's HSE06 band edges through the electrostatic potential in that middle, with spin–orbit coupling in the valence edge. It and the interface energy are means of the cell's two interfaces. The interface energy is against the bulk semiconductor and the strained contact, whose strain energy is the learned potential's, at the chemical potentials given, which are in the middle of any range that is left free, and against the pure element for any added atoms. That with no reservoir has each cell at the potentials that favour it least, of those that the two crystals allow. A relaxation has settled once its forces are under 0.12 eV/Å and the next step promises under 0.03 eV, or once they are under 0.35 eV/Å and two steps have gained under 0.03 eV.", "check_against_measurements": {"summary": "This method failed its comparison with measurements on such contacts. Against published hole barriers of 38 contacts on bare or terminated diamond, it was 0.62 eV off (root mean square), and 0.31 eV too high on average. The difference between two contacts or terminations was 0.66 eV off, which ties with the 0.67 eV of predicting none. Compounds and interface energies are unchecked. That comparison came before terminated faces were made to keep their order, and a rerun of most of those cases was no better. The calculated gap is 5.30 eV, against a measured 5.47 (as quoted by Baumann and Nemanich, Journal of Applied Physics 83, 2072, 1998). So these values are this method's, and aren't known to be a real contact's.", "properties": {}}, "notes": ["with one cell, the barrier is that of the arrangement found, and another search could give a different one", "every interface is clean and at 0 K; the search lets the outer 3 to 4 Å of each crystal mix, which for a reactive metal can take up most or all of the contact, as that may be only 11 Å thick", "the search is short and can miss the lowest arrangement, and the barriers have no image lowering or band bending", "the k-mesh is shifted to leave out the zone's centre, so states at a band's very edge aren't sampled; a negative barrier means that the Fermi level lies in the band, and its size is rough", "VASP supplied the band edges' small steps from the k-mesh to the true extrema, and the spin–orbit shift", "each face has one terminating atom for each of its outer atoms, and the search favoured arrangements that keep that layer on it under the contact"], "caution": "Some of these results are doubtful; see the notes after them.", "electron_barrier_eV": 4.86, "hole_barrier_eV": 0.44, "hse06_band_gap_eV": 5.3, "interface_energy_J_per_m2": 1.48, "interface_energy_with_no_reservoir_J_per_m2": 2.1, "values_are": "means over the cells", "cells_without_a_result": 0, "barrier_standard_error_eV": 0.14, "barrier_standard_error_is": "from the 0.14 eV by which such a contact's cells usually scatter", "chemical_potentials_against_the_elements_eV": {"C": 0.0, "Hf": -0.39, "Pd": -0.78}, "cells": [{"contact_face": "(001)", "contact_strains_percent": [-2.6, -2.6], "area_angstrom2": 50.7, "formula": "C184H16Hf20Pd15", "electron_barrier_eV": 4.86, "hole_barrier_eV": 0.44, "interface_energy_J_per_m2": 1.48, "k_mesh": [4, 4, 1], "largest_force_eV_per_angstrom": 0.322, "relaxation_settled": true, "thickest_mixed_layer_angstrom": 0.0, "contact_atoms": 35, "contact_atoms_over_3.6_angstrom_from_the_semiconductors": 34, "structure_from_the_learned_potential": {"lattice_angstrom": [[5.035, 5.035, 0.0], [-5.035, 5.035, 0.0], [1.358, -1.857, 37.334]], "species": ["Hf", "Hf", "Hf", "Hf", "Hf", "Pd", "Pd", "Pd", "Pd", "Pd", "H", "H", "H", "H", "H", "H", "H", "H", "C", "C", "C", "C", "C", "C", "C", "C", "C", "C", "C", "C", "C", "C", "C", "C", "C", "C", "C", "C", "C", "C", "C", "C", "C", "C", "C", "C", "C", "C", "C", "C", "C", "C", "C", "C", "C", "C", "C", "C", "C", "C", "C", "C", "C", "C", "C", "C", "C", "C", "C", "C", "C", "C", "C", "C", "C", "C", "C", "C", "C", "C", "C", "C", "C", "C", "C", "C", "C", "C", "C", "C", "C", "C", "C", "C", "C", "C", "C", "C", "C", "C", "C", "C", "C", "C", "C", "C", "C", "C", "C", "C", "C", "C", "C", "C", "C", "C", "C", "C", "C", "C", "C", "C", "C", "C", "C", "C", "C", "C", "C", "C", "C", "C", "C", "C", "C", "C", "C", "C", "C", "C", "C", "C", "C", "C", "C", "C", "C", "C", "C", "C", "C", "C", "C", "C", "C", "C", "C", "C", "C", "C", "C", "C", "C", "C", "C", "C", "C", "C", "C", "C", "C", "C", "C", "C", "C", "C", "C", "C", "C", "C", "C", "C", "C", "C", "C", "C", "C", "C", "C", "C", "C", "C", "C", "C", "C", "C", "C", "C", "C", "C", "C", "C", "H", "H", "H", "H", "H", "H", "H", "H", "Pd", "Pd", "Pd", "Pd", "Pd", "Hf", "Hf", "Hf", "Hf", "Hf", "Hf", "Hf", "Hf", "Hf", "Hf", "Pd", "Pd", "Pd", "Pd", "Pd", "Hf", "Hf", "Hf", "Hf", "Hf"], "cartesian_positions_angstrom": [[0.327, 6.682, -14.749], [-0.687, 3.658, -14.748], [2.338, 2.652, -14.746], [3.345, 5.673, -14.746], [-3.704, 4.662, -14.737], [1.331, 4.667, -13.206], [-1.691, 5.683, -13.2], [-0.679, 8.686, -13.188], [0.316, 1.65, -13.191], [-2.693, 2.648, -13.177], [-2.52, 3.802, -10.724], [0.013, 6.274, -10.719], [2.521, 3.798, -10.721], [-0.002, 8.837, -10.724], [-0.007, 1.228, -10.73], [-2.508, 6.266, -10.72], [0.003, 3.804, -10.72], [2.532, 6.273, -10.723], [0.004, 5.84, -9.713], [2.519, 4.227, -9.711], [-2.515, 4.228, -9.712], [0.001, 0.808, -9.712], [-2.513, 5.839, -9.708], [0.002, 4.227, -9.71], [0.001, 9.267, -9.711], [2.52, 5.842, -9.714], [-1.254, 6.198, -8.902], [3.778, 3.869, -8.903], [1.26, 3.873, -8.902], [-3.775, 6.199, -8.906], [-3.775, 3.872, -8.904], [1.263, 6.201, -8.905], [-1.256, 3.87, -8.904], [3.778, 6.2, -8.906], [-1.26, 7.55, -8.091], [1.258, 7.553, -8.09], [-1.256, 2.518, -8.095], [1.264, 2.517, -8.094], [1.261, 5.036, -7.912], [-3.773, 5.036, -7.914], [-1.257, 5.032, -7.914], [3.779, 5.036, -7.913], [-0.002, 7.553, -7.164], [2.52, 7.549, -7.168], [0.006, 2.517, -7.17], [-2.516, 7.556, -7.164], [-2.516, 5.034, -7.062], [5.039, 5.037, -7.061], [-0.0, 5.037, -7.062], [2.52, 5.036, -7.062], [-2.518, 6.308, -6.226], [2.52, 3.764, -6.225], [-2.517, 3.759, -6.224], [0.0, 3.761, -6.226], [0.003, 8.798, -6.225], [0.0, 1.277, -6.221], [0.005, 6.309, -6.223], [2.519, 6.308, -6.227], [-1.258, 3.767, -5.334], [-1.261, 1.272, -5.337], [1.261, 1.272, -5.336], [1.262, 6.309, -5.339], [-1.256, 8.797, -5.34], [1.258, 8.799, -5.339], [1.262, 3.764, -5.338], [-1.257, 6.309, -5.34], [-1.257, 5.04, -4.452], [1.259, 5.039, -4.453], [-3.777, 5.034, -4.454], [3.778, 5.034, -4.456], [-1.259, 2.517, -4.443], [1.257, 7.555, -4.445], [1.258, 2.518, -4.444], [-1.258, 7.553, -4.446], [0.0, 0.0, -3.561], [0.0, 2.518, -3.561], [-2.518, 2.518, -3.561], [-2.518, 5.036, -3.561], [2.518, 2.518, -3.561], [2.518, 5.036, -3.561], [0.0, 5.036, -3.561], [0.0, 7.553, -3.561], [0.0, 1.259, -2.67], [0.0, 3.777, -2.67], [-2.518, 3.777, -2.67], [-2.518, 6.294, -2.67], [2.518, 3.777, -2.67], [2.518, 6.294, -2.67], [0.0, 6.294, -2.67], [0.0, 8.812, -2.67], [-3.777, 3.777, -1.78], [1.259, 1.259, -1.78], [-1.259, 1.259, -1.78], [-1.259, 3.777, -1.78], [-1.259, 6.294, -1.78], [3.777, 3.777, -1.78], [1.259, 3.777, -1.78], [1.259, 6.294, -1.78], [-3.777, 5.036, -0.89], [1.259, 2.518, -0.89], [-1.259, 2.518, -0.89], [-1.259, 5.036, -0.89], [-1.259, 7.553, -0.89], [3.777, 5.036, -0.89], [1.259, 5.036, -0.89], [1.259, 7.553, -0.89], [-2.518, 2.518, 0.0], [-2.518, 5.036, 0.0], [0.0, 0.0, 0.0], [0.0, 2.518, 0.0], [0.0, 5.036, 0.0], [0.0, 7.553, 0.0], [2.518, 2.518, 0.0], [2.518, 5.036, 0.0], [-2.518, 3.777, 0.89], [-2.518, 6.294, 0.89], [0.0, 1.259, 0.89], [0.0, 3.777, 0.89], [0.0, 6.294, 0.89], [0.0, 8.812, 0.89], [2.518, 3.777, 0.89], [2.518, 6.294, 0.89], [-1.259, 1.259, 1.78], [-1.259, 3.777, 1.78], [-3.777, 3.777, 1.78], [1.259, 1.259, 1.78], [1.259, 3.777, 1.78], [1.259, 6.294, 1.78], [-1.259, 6.294, 1.78], [3.777, 3.777, 1.78], [-1.259, 2.518, 2.67], [-1.259, 5.036, 2.67], [-3.777, 5.036, 2.67], [1.259, 2.518, 2.67], [1.259, 5.036, 2.67], [1.259, 7.553, 2.67], [-1.259, 7.553, 2.67], [3.777, 5.036, 2.67], [0.0, 0.0, 3.561], [0.0, 2.518, 3.561], [-2.518, 2.518, 3.561], [-2.518, 5.036, 3.561], [2.518, 2.518, 3.561], [2.518, 5.036, 3.561], [0.0, 5.036, 3.561], [0.0, 7.553, 3.561], [-2.516, 3.777, 4.443], [2.517, 6.294, 4.447], [-0.002, 8.814, 4.457], [2.515, 3.777, 4.44], [-2.518, 6.293, 4.448], [-0.004, 6.293, 4.457], [-0.0, 3.774, 4.457], [-0.0, 1.262, 4.453], [-3.76, 3.776, 5.337], [3.756, 3.777, 5.335], [1.275, 3.778, 5.337], [-1.275, 3.779, 5.339], [-3.765, 6.297, 5.338], [1.269, 6.298, 5.34], [-1.274, 6.296, 5.341], [3.764, 6.294, 5.339], [1.272, 7.555, 6.225], [-1.275, 2.52, 6.226], [-3.765, 5.037, 6.227], [-1.275, 7.555, 6.224], [3.758, 5.034, 6.223], [-1.275, 5.035, 6.222], [1.272, 2.521, 6.226], [1.27, 5.034, 6.225], [-0.002, 2.521, 7.063], [-0.003, 7.554, 7.06], [-0.006, 0.002, 7.064], [-0.003, 5.035, 7.064], [2.51, 7.552, 7.164], [-2.518, 7.555, 7.167], [-2.515, 5.04, 7.165], [2.518, 5.036, 7.168], [-0.003, 1.263, 7.913], [-0.002, 6.298, 7.912], [-0.004, 8.812, 7.914], [-0.003, 3.777, 7.917], [2.518, 6.295, 8.091], [-2.517, 3.778, 8.091], [-2.519, 6.296, 8.093], [2.517, 3.778, 8.095], [-1.168, 3.775, 8.905], [-1.168, 1.263, 8.899], [-1.169, 6.294, 8.902], [1.166, 6.298, 8.901], [1.165, 3.775, 8.905], [1.163, 1.266, 8.9], [1.163, 8.811, 8.904], [-1.167, 8.809, 8.907], [-0.81, 7.549, 9.71], [-0.812, 5.036, 9.708], [-4.233, 5.04, 9.704], [4.224, 5.041, 9.7], [0.805, 5.038, 9.713], [-0.813, 2.515, 9.716], [0.801, 7.552, 9.711], [0.803, 2.517, 9.715], [1.239, 5.038, 10.718], [-1.244, 7.549, 10.719], [-1.236, 5.041, 10.719], [3.794, 5.037, 10.712], [1.236, 7.546, 10.72], [-3.804, 5.036, 10.719], [-1.239, 2.52, 10.728], [1.234, 2.516, 10.723], [2.686, 2.812, 13.163], [-3.346, 4.841, 13.175], [3.685, 5.838, 13.173], [0.687, 6.85, 13.186], [-0.332, 3.824, 13.19], [-0.335, 8.858, 14.719], [-2.344, 2.816, 14.732], [0.676, 1.807, 14.728], [-1.338, 5.839, 14.729], [1.685, 4.825, 14.731], [0.674, 6.843, 16.879], [-0.331, 3.82, 16.882], [3.697, 5.831, 16.882], [2.691, 2.812, 16.884], [-3.356, 4.829, 16.879], [-0.329, 8.855, 18.66], [-1.338, 5.834, 18.657], [-2.348, 2.817, 18.644], [1.679, 4.828, 18.655], [0.676, 1.807, 18.656], [0.678, 6.838, 20.436], [-0.334, 3.816, 20.436], [3.696, 5.832, 20.431], [2.689, 2.808, 20.435], [-3.352, 4.821, 20.438]]}, "structure_relaxed_in_r2scan": {"lattice_angstrom": [[5.035, 5.035, 0.0], [-5.035, 5.035, 0.0], [1.351, -1.852, 37.399]], "species": ["Hf", "Hf", "Hf", "Hf", "Hf", "Pd", "Pd", "Pd", "Pd", "Pd", "H", "H", "H", "H", "H", "H", "H", "H", "C", "C", "C", "C", "C", "C", "C", "C", "C", "C", "C", "C", "C", "C", "C", "C", "C", "C", "C", "C", "C", "C", "C", "C", "C", "C", "C", "C", "C", "C", "C", "C", "C", "C", "C", "C", "C", "C", "C", "C", "C", "C", "C", "C", "C", "C", "C", "C", "C", "C", "C", "C", "C", "C", "C", "C", "C", "C", "C", "C", "C", "C", "C", "C", "C", "C", "C", "C", "C", "C", "C", "C", "C", "C", "C", "C", "C", "C", "C", "C", "C", "C", "C", "C", "C", "C", "C", "C", "C", "C", "C", "C", "C", "C", "C", "C", "C", "C", "C", "C", "C", "C", "C", "C", "C", "C", "C", "C", "C", "C", "C", "C", "C", "C", "C", "C", "C", "C", "C", "C", "C", "C", "C", "C", "C", "C", "C", "C", "C", "C", "C", "C", "C", "C", "C", "C", "C", "C", "C", "C", "C", "C", "C", "C", "C", "C", "C", "C", "C", "C", "C", "C", "C", "C", "C", "C", "C", "C", "C", "C", "C", "C", "C", "C", "C", "C", "C", "C", "C", "C", "C", "C", "C", "C", "C", "C", "C", "C", "C", "C", "C", "C", "C", "C", "H", "H", "H", "H", "H", "H", "H", "H", "Pd", "Pd", "Pd", "Pd", "Pd", "Hf", "Hf", "Hf", "Hf", "Hf", "Hf", "Hf", "Hf", "Hf", "Hf", "Pd", "Pd", "Pd", "Pd", "Pd", "Hf", "Hf", "Hf", "Hf", "Hf"], "cartesian_positions_angstrom": [[0.333, 6.681, -14.818], [-0.677, 3.659, -14.819], [2.345, 2.653, -14.814], [3.352, 5.674, -14.821], [-3.697, 4.665, -14.816], [1.339, 4.665, -13.255], [-1.684, 5.678, -13.255], [-0.672, 8.692, -13.251], [0.325, 1.647, -13.251], [-2.688, 2.651, -13.248], [-2.516, 3.802, -10.728], [-0.006, 6.263, -10.733], [2.526, 3.804, -10.73], [0.005, 8.838, -10.732], [0.0, 1.23, -10.738], [-2.516, 6.27, -10.732], [0.009, 3.796, -10.731], [2.518, 6.269, -10.727], [-0.006, 5.836, -9.724], [2.526, 4.228, -9.718], [-2.514, 4.225, -9.714], [0.002, 0.806, -9.722], [-2.516, 5.843, -9.719], [0.008, 4.218, -9.719], [0.006, 9.26, -9.716], [2.515, 5.845, -9.715], [-1.258, 6.206, -8.913], [3.782, 3.864, -8.91], [1.268, 3.863, -8.911], [-3.777, 6.2, -8.913], [-3.772, 3.863, -8.908], [1.251, 6.198, -8.913], [-1.252, 3.869, -8.908], [3.779, 6.2, -8.915], [-1.251, 7.551, -8.1], [1.263, 7.548, -8.104], [-1.259, 2.514, -8.108], [1.261, 2.513, -8.104], [1.262, 5.031, -7.917], [-3.774, 5.033, -7.915], [-1.256, 5.039, -7.917], [3.781, 5.034, -7.918], [0.008, 7.551, -7.172], [2.522, 7.556, -7.175], [-0.001, 2.517, -7.179], [-2.514, 7.553, -7.178], [-2.514, 5.04, -7.066], [5.038, 5.035, -7.064], [0.003, 5.033, -7.066], [2.522, 5.036, -7.069], [-2.516, 6.312, -6.227], [2.518, 3.762, -6.234], [-2.516, 3.766, -6.231], [0.004, 3.76, -6.229], [0.004, 8.797, -6.227], [-0.001, 1.274, -6.229], [0.0, 6.305, -6.228], [2.521, 6.308, -6.232], [-1.257, 3.761, -5.343], [-1.259, 1.274, -5.338], [1.259, 1.271, -5.34], [1.262, 6.307, -5.342], [-1.259, 8.799, -5.344], [1.264, 8.793, -5.338], [1.263, 3.762, -5.34], [-1.258, 6.308, -5.337], [-1.259, 5.033, -4.455], [1.258, 5.035, -4.455], [-3.777, 5.032, -4.456], [3.777, 5.034, -4.456], [-1.258, 2.519, -4.445], [1.259, 7.549, -4.445], [1.258, 2.516, -4.446], [-1.258, 7.556, -4.446], [0.0, 0.0, -3.561], [0.0, 2.518, -3.561], [-2.518, 2.518, -3.561], [-2.518, 5.036, -3.561], [2.518, 2.518, -3.561], [2.518, 5.036, -3.561], [0.0, 5.036, -3.561], [0.0, 7.553, -3.561], [0.0, 1.259, -2.67], [0.0, 3.777, -2.67], [-2.518, 3.777, -2.67], [-2.518, 6.294, -2.67], [2.518, 3.777, -2.67], [2.518, 6.294, -2.67], [0.0, 6.294, -2.67], [0.0, 8.812, -2.67], [-3.777, 3.777, -1.78], [1.259, 1.259, -1.78], [-1.259, 1.259, -1.78], [-1.259, 3.777, -1.78], [-1.259, 6.294, -1.78], [3.777, 3.777, -1.78], [1.259, 3.777, -1.78], [1.259, 6.294, -1.78], [-3.777, 5.036, -0.89], [1.259, 2.518, -0.89], [-1.259, 2.518, -0.89], [-1.259, 5.036, -0.89], [-1.259, 7.553, -0.89], [3.777, 5.036, -0.89], [1.259, 5.036, -0.89], [1.259, 7.553, -0.89], [-2.518, 2.518, 0.0], [-2.518, 5.036, 0.0], [0.0, 0.0, 0.0], [0.0, 2.518, 0.0], [0.0, 5.036, 0.0], [0.0, 7.553, 0.0], [2.518, 2.518, 0.0], [2.518, 5.036, 0.0], [-2.518, 3.777, 0.89], [-2.518, 6.294, 0.89], [0.0, 1.259, 0.89], [0.0, 3.777, 0.89], [0.0, 6.294, 0.89], [0.0, 8.812, 0.89], [2.518, 3.777, 0.89], [2.518, 6.294, 0.89], [-1.259, 1.259, 1.78], [-1.259, 3.777, 1.78], [-3.777, 3.777, 1.78], [1.259, 1.259, 1.78], [1.259, 3.777, 1.78], [1.259, 6.294, 1.78], [-1.259, 6.294, 1.78], [3.777, 3.777, 1.78], [-1.259, 2.518, 2.67], [-1.259, 5.036, 2.67], [-3.777, 5.036, 2.67], [1.259, 2.518, 2.67], [1.259, 5.036, 2.67], [1.259, 7.553, 2.67], [-1.259, 7.553, 2.67], [3.777, 5.036, 2.67], [0.0, 0.0, 3.561], [0.0, 2.518, 3.561], [-2.518, 2.518, 3.561], [-2.518, 5.036, 3.561], [2.518, 2.518, 3.561], [2.518, 5.036, 3.561], [0.0, 5.036, 3.561], [0.0, 7.553, 3.561], [-2.519, 3.776, 4.445], [2.52, 6.295, 4.446], [-0.0, 8.812, 4.454], [2.522, 3.776, 4.443], [-2.517, 6.294, 4.447], [0.001, 6.294, 4.457], [-0.0, 3.776, 4.456], [0.002, 1.26, 4.456], [-3.764, 3.777, 5.34], [3.764, 3.78, 5.34], [1.276, 3.778, 5.335], [-1.275, 3.78, 5.338], [-3.761, 6.292, 5.342], [1.275, 6.291, 5.342], [-1.272, 6.295, 5.342], [3.764, 6.295, 5.342], [1.271, 7.553, 6.226], [-1.274, 2.522, 6.228], [-3.762, 5.034, 6.232], [-1.276, 7.556, 6.228], [3.767, 5.037, 6.231], [-1.277, 5.036, 6.231], [1.272, 2.52, 6.225], [1.274, 5.031, 6.232], [0.0, 2.52, 7.063], [-0.002, 7.554, 7.063], [0.002, 0.001, 7.072], [-0.002, 5.038, 7.065], [2.514, 7.552, 7.173], [-2.52, 7.554, 7.175], [-2.519, 5.03, 7.181], [2.522, 5.038, 7.176], [0.001, 1.263, 7.917], [-0.004, 6.297, 7.915], [0.003, 8.81, 7.918], [-0.003, 3.777, 7.915], [2.52, 6.296, 8.104], [-2.513, 3.77, 8.107], [-2.514, 6.294, 8.101], [2.518, 3.778, 8.103], [-1.166, 3.783, 8.917], [-1.168, 1.263, 8.911], [-1.169, 6.308, 8.912], [1.168, 6.3, 8.904], [1.166, 3.772, 8.909], [1.173, 1.251, 8.907], [1.172, 8.811, 8.913], [-1.167, 8.821, 8.912], [-0.815, 7.564, 9.725], [-0.806, 5.048, 9.715], [-4.231, 5.033, 9.718], [4.224, 5.043, 9.723], [0.812, 5.038, 9.709], [-0.807, 2.52, 9.718], [0.802, 7.553, 9.717], [0.811, 2.509, 9.713], [1.236, 5.037, 10.72], [-1.238, 7.566, 10.739], [-1.232, 5.048, 10.726], [3.799, 5.04, 10.738], [1.228, 7.557, 10.731], [-3.806, 5.029, 10.735], [-1.234, 2.523, 10.729], [1.234, 2.509, 10.726], [2.688, 2.813, 13.222], [-3.351, 4.835, 13.225], [3.692, 5.834, 13.225], [0.681, 6.846, 13.229], [-0.334, 3.822, 13.23], [-0.333, 8.858, 14.79], [-2.346, 2.816, 14.789], [0.675, 1.809, 14.793], [-1.34, 5.838, 14.792], [1.682, 4.828, 14.792], [0.676, 6.844, 16.899], [-0.333, 3.822, 16.901], [3.696, 5.836, 16.901], [2.69, 2.815, 16.904], [-3.354, 4.829, 16.9], [-0.331, 8.858, 18.686], [-1.339, 5.836, 18.681], [-2.347, 2.816, 18.683], [1.681, 4.829, 18.683], [0.675, 1.808, 18.683], [0.675, 6.842, 20.471], [-0.333, 3.822, 20.472], [3.696, 5.836, 20.466], [2.689, 2.814, 20.469], [-3.352, 4.828, 20.471]]}}], "notes_on_the_results": {"notes": ["at hole barriers under 0.59 eV the Fermi level is inside r²SCAN's own valence band, whose holes may hold the barrier up", "the search could add or remove atoms at the chemical potentials given, as if from a reservoir, and the interface energy includes what that gained; had the two crystals been their only source, with pure elements left over, the same cells would give 2.10 J/m², or less if those elements reacted in turn"]}, "run_times": ["structure search with the learned potential PET-MAD (235 atoms): 1,748 s on 16 vCPUs (AMD EPYC).", "r²SCAN relaxation in our DFT code (235 atoms): 698 s on 16 vCPUs (AMD EPYC).", "r²SCAN single point in our DFT code (235 atoms): 1,548 s on 16 vCPUs (Intel Xeon)."]}